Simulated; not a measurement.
{"formula": "Sr2Zn3GaGe4", "space_group": "P-4m2", "property": "optical response and colour of a metal", "method": {"name": "r²SCAN", "program": "dft", "known_error": "In our tests on 21 metals, its reflectance near 633 nm missed the measured one by 4 percentage points in the median, but by 19 to 28 in copper, TiN and AuAl₂, and in an earlier test by 38 in VN."}, "notes": ["The spectrum is that of independent particles, without local fields or spin–orbit coupling. The free electrons' damping isn't calculated, but taken as 0.1 eV. The transitions between bands are smeared by 0.1 eV, and their lifetimes, which would smooth peaks and dips, are left out.", "A reflectance is a flat surface's at normal incidence, and the colour is that of its mirror reflection in daylight. They and ε are means over polarisations. The film is free-standing and has that mean ε, and the sunlight is AM1.5G. The sphere is far smaller than the wavelength, and a value for a range is a mean over photon energy. The dip is the lowest clear local minimum from 390 to 750 nm, and its place is only rough.", "The lowest plasmon is taken as the first energy at which ε₁ rises through zero with an ε₂ under 2, or under 5 if that zero is sharp. The strongest peak of energy loss can lie far higher. Over 8 eV ε₁ often grazes zero, so the plasmon can be many eV wide, and another zero could have counted. Its energy hasn't been tested against measurement."], "values": {"unscreened_plasma_energy_of_free_electrons_eV": 4.72, "least_unscreened_plasma_energy_over_polarisations_eV": 0.95, "polarisation_of_plasmon_and_onset": "across c", "lowest_plasmon_eV": 13.57, "interband_onset_eV": null, "reflectance_percent": {"450 nm": 54, "550 nm": 53, "633 nm": 55, "650 nm": 54}, "permittivity_at_633_nm": {"ε1": 8.4, "ε2": 23}, "dip_in_reflectance": {"wavelength_nm": 720, "reflectance_percent": 50}, "interband_ε2": {"0.5 eV": 27, "0.75 eV": 14, "1 eV": 11, "1.25 eV": 12, "1.5 eV": 14, "2 eV": 23, "3 eV": 20, "5 eV": 6.9}, "colour_CIELAB": {"L*": 78, "a*": 0, "b*": -1, "C*": 1}, "sunlight_absorbed_by_an_opaque_piece_percent": 42, "daylight_through_a_10_nm_film_percent": 19, "width_of_hyperbolic_range_eV": 0.87, "absorption_of_a_small_sphere_in_water_um2_per_um3": {"400 to 700 nm": 12, "700 to 1350 nm": 5.5}, "mean_interband_ε2_from_800_to_2500_nm": 14}, "structure": {"cell": {"a": 4.443, "c": 10.444}, "sites": [["Sr", "2g", 0, 0.5, 0.2526], ["Zn", "1a", 0, 0, 0], ["Zn", "2g", 0, 0.5, 0.6289], ["Ga", "1b", 0.5, 0.5, 0], ["Ge", "1c", 0.5, 0.5, 0.5], ["Ge", "1d", 0, 0, 0.5], ["Ge", "2g", 0, 0.5, 0.867]], "relaxed_in": "r²SCAN", "starting_structure": "a calculated one from the Alexandria database"}, "ground_state": {"method": "r²SCAN", "program": "dft", "energy_above_hull_meV_per_atom": 19, "magnetic_order": "none"}, "notes_on_the_results": {"notes": ["The free electrons' plasma energy is 4.72 eV (5.7 across c and 1.0 along c). The plasmon is given for light polarised across c, where the crystal conducts best. That polarisation's ε₁ first rises through zero at 1.68 eV, but with an ε₂ of 16 that is too damped to count as a plasmon. The lowest zero that is sharp, or has little loss, is the plasmon at 13.57 eV.", "Up to 8 eV, the mean ε₂ of the transitions between bands has a local peak of 23 at 2.4 eV. For light polarised across c, the ε₂ of the transitions between bands is already over 1 at 0.3 eV, the lowest energy that is looked at, so no onset is given. A clear window, in which it stays under 1 just above the plasmon, is looked for only where the plasmon lies under 5 eV.", "The absorption of a small sphere of it in water has no strong, clear peak between 0.5 and 5 eV, but rises to 64 μm² per μm³ by 5 eV. The sphere's plasmon needs ε₁ near −3.5 and a small ε₂.", "From 0.3 eV, the lowest energy that is looked at, to 1.17 eV the crystal is hyperbolic: ε₁ is negative for one polarisation and positive for another, and in both larger in size than ε₂. The loss matters least at 0.64 eV, where ε is −99 + 32i across c and 24 + 10i along c. Its upper end is set by the negative ε₁, and just beyond it ε is −14 + 14i across c."]}, "run_times": {"this_property": ["r²SCAN single point with independent-particle optics (10 atoms, 294 k-points, 147-point k-mesh for the optics, 134 bands, k·p interpolation between the k-points): 93 s on 4 vCPUs (AMD EPYC)."]}}